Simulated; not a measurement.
{"formula": "Na2Ag2MnCl6", "space_group": "C2/m", "property": "relaxed structure and formation energy", "method": {"name": "r²SCAN+U+rVV10 (U = 1.7 eV on Mn)", "program": "dft", "known_error": "On oxides and halides with a U in our tests, it missed measured formation enthalpies by 0.03 eV per atom and volumes by 2% on average. Its competing phases and elements may have used any of our builds. Put on one zero, their energies agreed within 0.13 meV per atom in nine of ten, but about one magnetic run in fifty ended in another state."}, "notes": ["A learned potential took the relaxation's first steps, and DFT finished it. No distortion of lower symmetry was looked for, except any that an order of spins or orbitals brings, so the crystal may be unstable against one.", "The hull is built from a list of measured and predicted phases of these elements, in the same method. Most of those were relaxed by a learned potential and then loosely by DFT, which in a few left the potential's cell as it was.", "The energies of the metals with a U, and of O₂, F₂ and Cl₂, each have a shift that is fitted to measured formation enthalpies.", "A label such as Cl1 counts that element's sites, in the structure's order.", "The formation energy is relative to bcc Na, fcc Ag, Mn's fitted energy and Cl₂'s fitted energy.", "Our list of phases has no other structure of this formula, so none was compared.", "Its gap is called direct or indirect in the zone of the magnetic cell, which is twice as large as the crystal's primitive cell and folds its bands.", "In our tests on five chlorides and bromides, the gap in r²SCAN with a U was up to 1.5 eV too narrow.", "r²SCAN+U+rVV10 can choose the wrong magnetic order, or give one to a crystal that really has none."], "caution": "Some of these results are doubtful; see the notes after them.", "structure": {"cell": {"a": 6.789, "b": 11.554, "c": 6.592, "beta": 109.94}, "sites": [["Na", "4g", 0, 0.3354, 0], ["Ag", "4h", 0, 0.1759, 0.5], ["Mn", "2a", 0, 0, 0], ["Cl", "4i", 0.2263, 0, 0.7676], ["Cl", "8j", 0.234, 0.1584, 0.2413]], "relaxed_in": "r²SCAN+U+rVV10 (U = 1.7 eV on Mn)", "before_relaxation": {"source": "a calculated one from the Alexandria database", "space_group": "C2/m", "cell": {"a": 6.984, "b": 11.962, "c": 6.82, "beta": 100.11}, "sites": [["Na", "4g", 0, 0.3354, 0], ["Ag", "4h", 0, 0.1342, 0.5], ["Mn", "2a", 0, 0, 0], ["Cl", "4i", 0.2601, 0, 0.7911], ["Cl", "8j", 0.1862, 0.1562, 0.222]]}}, "values": {"formation_energy_eV_per_atom": -1.41, "energy_above_hull_meV_per_atom": 22, "band_gap_eV": 3.12, "gap_is_direct": false, "least_direct_gap_eV": 3.34, "density_g_per_cm3": 3.62, "volume_Å3_per_atom": 22.1, "magnetic_order": "antiferromagnetic", "kind_of_order_is_decided_in_this_method": true, "net_moment_μB_per_formula_unit": 0.0, "dimensions_of_bonding": 3, "is_polar": false, "nearest_neighbours_Å": {"Mn–Cl": 2.51, "Ag–Cl": 2.71, "Na–Cl": 2.73}, "neighbours": {"Na": "6 Cl (2 at 2.73, 2 at 2.74 and 2 at 2.79 Å) [NaCl₆ octahedron, angles 82 to 96°]", "Ag": "6 Cl (2 at 2.71 and 4 at 2.78 Å) [AgCl₆ octahedron, angles 82 to 94°]", "Mn": "6 Cl (2 at 2.51 and 4 at 2.58 Å) [MnCl₆ octahedron]", "Cl1": "1 Mn at 2.51 Å, 2 Na at 2.73 Å and 2 Ag at 2.78 Å", "Cl2": "1 Mn at 2.58 Å, 2 Ag at 2.71 and 2.78 Å and 2 Na at 2.74 and 2.79 Å"}, "shortest_distances_of_other_pairs_Å": {"Na–Ag": 3.78, "Ag–Ag": 3.8, "Na–Na": 3.8, "Ag–Mn": 3.87, "Na–Mn": 3.87}, "lowest_mixture_of_other_formulas": [{"formula": "Na6MnCl8", "space_group": "Fm-3m", "share_of_atoms": 0.455, "formation_energy_eV_per_atom": -2.003, "structure_is_from": "the Materials Project"}, {"formula": "AgCl", "space_group": "Fm-3m", "share_of_atoms": 0.364, "formation_energy_eV_per_atom": -0.617, "structure_is_from": "the Materials Project"}, {"formula": "MnCl2", "space_group": "R-3m", "share_of_atoms": 0.182, "formation_energy_eV_per_atom": -1.635, "structure_is_from": "the Materials Project"}], "energy_above_that_mixture_meV_per_atom": 22}, "notes_on_the_results": {"notes": ["The crystal's relaxation moved far from the starting structure.", "Through its 6 Cl, Na shares edges with 3 Na, 4 Ag and 3 Mn, and corners with 4 Ag. Through its 6 Cl, Ag shares edges with 4 Na, 3 Ag and 2 Mn, and corners with 4 Na and 2 Mn. Through its 6 Cl, Mn shares edges with 6 Na and 4 Ag, and corners with 4 Ag.", "Occupations of the d shells' natural orbitals, out of 1 for each spin, with U = 1.7 eV on Mn: Mn, majority 1.00 × 3, 0.99 × 2 and minority 0.10, 0.09, 0.02 × 3."]}, "run_times": {"relaxation_and_ground_state": ["The learned potential PET-OMat, first guess at the structure, which DFT may not use (11 atoms): 8 s on 4 vCPUs (AMD EPYC).", "r²SCAN+U+rVV10 single point, 9 runs (spin-polarised): from 7 s (11 atoms, 24 k-points, light settings) to 27 s (11 atoms, 36 k-points) on 4 vCPUs, summing to 2.5 min.", "r²SCAN+U+rVV10 single point, 10 runs (spin-polarised): from 5 s (22 atoms, 18 k-points, light settings) to 43 s (22 atoms, 96 k-points) on 16 vCPUs, summing to 2.9 min.", "r²SCAN+U+rVV10 relaxation, 2 runs (11 atoms, 36 k-points, spin-polarised): 11 s (2 steps) and 24 s (9 steps) on 16 vCPUs (Intel Xeon).", "r²SCAN+U+rVV10 single point with band energies, 2 runs (22 atoms, 96 k-points, spin-polarised): 67 s (bands at 21 k-points) and 78 s (bands at 68 k-points) on 16 vCPUs (Intel Xeon).", "Together these used 1.8 vCPU-hours."]}}